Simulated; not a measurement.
{"formula": "Ga8As7P", "space_group": "F-43m", "property": "point defect", "of": {"defect": "interstitial As"}, "method": {"name": "HSE06 supercell at one k-point, with the atoms held where r²SCAN left them after a search in PBEsol, and corrected for its size", "program": "VASP 6.6.1, with our DFT code for the band gap and the permittivities, and pydefect 0.10.1 for the correction", "known_error": "This sort of defect wasn't checked systematically, but donors' levels deeper than 0.1 eV were 0.3 eV from measured ones on average, and anion vacancies' 0.5 eV."}, "notes": ["Each charge's spin was chosen in PBEsol, at a k-point that splits degenerate levels, so a higher one may be the true one. Only its likeliest places were calculated, so a lower one may have been missed. Only the nearest neighbours are listed, so longer bonds may be left out.", "The remaining notes are on the crystal's structure and ground state.", "The gap in r²SCAN is typically 20 to 30% too narrow, by our tests."], "values": {"host_band_gap_eV": 1.49, "stable_charges": [1, 0, -1], "transition_levels": [{"charges": "+1/0", "above_valence_band_eV": 0.37, "below_conduction_band_eV": 1.13}, {"charges": "0/-1", "above_valence_band_eV": 1.01, "below_conduction_band_eV": 0.48}]}, "structure": {"cell": {"a": 11.278}, "sites": [["Ga", "16e", 0.1251, 0.1251, 0.1251], ["Ga", "16e", 0.6227, 0.6227, 0.6227], ["As", "4a", 0, 0, 0], ["As", "24g", -0.0001, 0.25, 0.25], ["P", "4b", 0.5, 0.5, 0.5]], "relaxed_in": "r²SCAN", "starting_structure": "an ordered model of a disordered alloy, made by putting other elements into a structure from the Materials Project or the Crystallography Open Database and relaxing it with the learned potential PET-OMat"}, "ground_state": {"method": "r²SCAN", "program": "our DFT code", "energy_above_hull_meV_per_atom": 3, "magnetic_order": "none"}, "notes_on_the_results": {"notes": ["Charges from +1 to −3 were calculated, in a supercell of 64 atoms whose images lie 11.3 Å apart. There, at one mean-value k-point, away from Γ, VASP relaxed 27 defect structures with PBEsol, and then, with r²SCAN, the best at each charge that the defect held. A relaxation stops, often at its first step in the second functional, once it is predicted to gain under 4 meV more in the first or 8 meV in the second, and that gain is counted. One that runs out of steps may have up to 50 meV left. The size correction (after Kumagai and Oba) uses a static permittivity of 13.2.", "VASP then ran HSE06 on four of the defect's structures and on the perfect cell, with the atoms held. Those are the states that were stable in r²SCAN or might become so, and the hybrid hasn't tested any other charge. The valence-band top is the perfect cell's highest level, moved by r²SCAN's step from its k-point to the true top, and the gap of 1.5 eV is HSE06's by our DFT code.", "As the Fermi level rises through the gap, the defect's charge goes from +1 to 0, then −1. (+1/0) lies 0.37 eV above the valence-band top and 1.13 eV below the conduction-band bottom. (0/−1) lies 1.01 eV above the valence-band top and 0.48 eV below the conduction-band bottom.", "Counting from the valence-band top, the study from r²SCAN's energies, in the same gap, has (+1/0) at 0.24 eV; (0/−1) at 0.94 eV.", "At a charge of −1, it has 3 Ga at 2.31 to 2.57 Å and 1 P at 2.41 Å, and one P atom has moved 1.3 Å away from it. At a charge of 0, with one unpaired electron and 62% of the atoms' spin on one As and one P, it has 1 P at 2.29 Å and 3 Ga at 2.35 to 2.66 Å, and one P atom has moved 1.2 Å away from it. At a charge of +1, it has 1 P at 2.23 Å and 2 Ga at 2.39 to 2.68 Å, and one P atom has moved 0.9 Å away from it.", "At charges of +1 and −1, four of the structures began with this As exchanged with a nearby P. Low-lying results were relaxed at neighbouring charges too. The promising ones were relaxed with r²SCAN too, and were to count only where they lay over 0.05 eV below the best other structure. At +1 the hybrid was run both on the best of those structures and on the best other one, and took the lower by its own energies. At +1 that is the first of the two, which isn't r²SCAN's choice. At +1 this As shares a site with one P, 2.23 Å away. No barrier between the forms was calculated, so a higher one may persist, with other levels. At +1 two structures with this As sharing P's site are about equally low, so which of them the defect takes is uncertain. Once this As has the site of one P, and that atom lies about 4.4 Å away or more, the two are taken as separate defects, and aren't counted here. In PBEsol such a pair lies below the structure that is counted, by about 0.1 eV at −1, with the P 6.8 Å away. So there, and perhaps at other charges, the defect is only metastable. Once it has parted, its energies, levels and stable charges would be those two defects', and not these."]}, "run_times": {"this_property": ["Our DFT code, r²SCAN single point (16 atoms, 3×3×3 k-mesh): 8 s on 4 vCPUs (AMD EPYC).", "Our DFT code, HSE06 single point (16 atoms, 4×4×4 k-mesh): 50 s on 16 vCPUs (AMD EPYC).", "Our DFT code, r²SCAN single point with band energies (16 atoms, 4×4×4 k-mesh, bands at 4 k-points): 12 s on 4 vCPUs (AMD EPYC).", "Our DFT code, r²SCAN DFPT Γ-point phonons, permittivity and Born charges with their ground state (16 atoms, 4×4×4 k-mesh, 7×7×7 k-mesh for the density and further k-points of its own for the field's response): 97 s on 16 vCPUs (AMD EPYC).", "pydefect, finite-size charge corrections, 30 runs: 2 to 5 s each on 4 vCPUs, summing to 75 s.", "Its runs, timed or not, include those on the perfect crystal, and the semilocal search for the defect's structures."]}}